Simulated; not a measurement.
{"formula": "MnRu5Al4", "space_group": "P4/mmm", "property": "relaxed structure and formation energy", "method": {"name": "r²SCAN", "program": "dft", "known_error": "On magnetic metals in our tests, it missed measured formation enthalpies by 0.08 eV per atom and volumes by 2% on average. Its competing phases and elements may have used any of our builds. Put on one zero, their energies agreed within 0.13 meV per atom in nine of ten, but about one magnetic run in fifty ended in another state."}, "notes": ["A learned potential took the relaxation's first steps, and DFT finished it. No distortion of lower symmetry was looked for, except any that an order of spins or orbitals brings, so the crystal may be unstable against one.", "The hull is built from a list of measured and predicted phases of these elements, in the same method. Most of those were relaxed by a learned potential and then loosely by DFT, which in a few left the potential's cell as it was.", "In our tests the cohesive energies of 22 transition metals missed by 0.4 eV per atom on average, and a compound carries its elements' errors in proportion.", "The states at the Fermi level are averaged over about 0.1 eV.", "A label such as Ru1 counts that element's sites, in the structure's order.", "The formation energy is relative to antiferromagnetic δ-Mn (lower in r²SCAN than its usual form), hcp Ru and fcc Al.", "Our list of phases has no other structure of this formula, so none was compared.", "r²SCAN can give a metal moments that are too large, or that the real one lacks, and can choose the wrong order."], "values": {"formation_energy_eV_per_atom": -0.605, "energy_above_hull_meV_per_atom": 25, "cohesive_energy_eV_per_atom": 5.51, "band_gap_eV": 0.0, "states_at_fermi_level_per_eV_per_atom": 0.62, "unenhanced_sommerfeld_coefficient_mJ_per_K2_per_mol_of_atoms": 1.46, "density_g_per_cm3": 8.37, "volume_Å3_per_atom": 13.26, "magnetic_order": "antiferromagnetic", "kind_of_order_is_decided_in_this_method": true, "net_moment_μB_per_formula_unit": 0.0, "dimensions_of_bonding": 3, "is_polar": false, "nearest_neighbours_Å": {"Ru–Al": 2.56, "Mn–Ru": 2.57}, "neighbours": {"Mn": "8 Ru at 2.57 Å, 4 Mn at 2.98 Å and 2 Al at 3.02 Å", "Ru1": "8 Al at 2.58 Å and 6 Ru (4 at 2.98 and 2 at 3.00 Å)", "Ru2": "4 Mn at 2.57 Å, 4 Al at 2.61 Å and 6 Ru (1 at 2.95, 4 at 2.98 and 1 at 3.00 Å)", "Ru3": "8 Al (4 at 2.56 and 4 at 2.59 Å) and 6 Ru (4 at 2.98 and 2 at 3.00 Å)", "Al1": "8 Ru (4 at 2.56 and 4 at 2.61 Å), 5 Al (1 at 2.96 and 4 at 2.98 Å) and 1 Mn at 3.02 Å", "Al2": "8 Ru (4 at 2.58 and 4 at 2.59 Å) and 6 Al (1 at 2.96, 1 at 2.97 and 4 at 2.98 Å)"}, "lowest_mixture_of_other_formulas": [{"formula": "MnRu4Al3", "space_group": "P4/mmm", "share_of_atoms": 0.8, "formation_energy_eV_per_atom": -0.609, "structure_is_by_analogy": true}, {"formula": "RuAl", "space_group": "Pm-3m", "share_of_atoms": 0.2, "formation_energy_eV_per_atom": -0.712, "structure_is_from": "the Materials Project"}], "energy_above_that_mixture_meV_per_atom": 25}, "structure": {"cell": {"a": 2.981, "c": 14.928}, "sites": [["Mn", "1a", 0, 0, 0], ["Ru", "1d", 0.5, 0.5, 0.5], ["Ru", "2h", 0.5, 0.5, 0.0987], ["Ru", "2h", 0.5, 0.5, 0.2994], ["Al", "2g", 0, 0, 0.2023], ["Al", "2g", 0, 0, 0.4005]], "relaxed_in": "r²SCAN", "before_relaxation": {"source": "a calculated one from the Alexandria database", "space_group": "P4/mmm", "cell": {"a": 3.001, "c": 15.008}, "sites": [["Mn", "1a", 0, 0, 0], ["Ru", "1d", 0.5, 0.5, 0.5], ["Ru", "2h", 0.5, 0.5, 0.0973], ["Ru", "2h", 0.5, 0.5, 0.2987], ["Al", "2g", 0, 0, 0.2009], ["Al", "2g", 0, 0, 0.3996]]}}, "run_times": {"relaxation_and_ground_state": ["The learned potential PET-OMat, first guess at the structure, which DFT may not use (10 atoms): 18 s on 4 vCPUs (AMD EPYC).", "r²SCAN single point, 2 runs (10 atoms, spin-polarised): 11 s (64 k-points) and 27 s (288 k-points, light settings) on 4 vCPUs (AMD EPYC).", "r²SCAN relaxation, 3 runs (10 atoms, spin-polarised): from 13 s (324 k-points, 5 steps) to 21 s (1,152 k-points, 4 steps) on 16 vCPUs (AMD EPYC), summing to 51 s.", "r²SCAN single point, 4 runs (10 atoms, spin-polarised): from 9 s (432 k-points, light settings) to 24 s (676 k-points) on 4 vCPUs (AMD EPYC), summing to 54 s.", "r²SCAN single point, 11 runs (spin-polarised): from 8 s (20 atoms, 144 k-points, light settings) to 94 s (40 atoms, 288 k-points) on 16 vCPUs (AMD EPYC), summing to 4.7 min.", "r²SCAN single point with band energies (20 atoms, 576 k-points, bands at 126 k-points, spin-polarised): 45 s on 16 vCPUs (AMD EPYC).", "Together these used 1.8 vCPU-hours."]}}